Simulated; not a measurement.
{"film": "PtSi", "face": "PtSi(011)", "precursor": "Pt(CH2CHCH2)2", "co_reactants": ["SiH3CH3"], "about": "A calculated cycle of thermal atomic layer deposition (ALD), in growth on one face of the film itself, so it says nothing of nucleation on another material. Its values are calculated, and use a measurement only where they say so. The precursor and the process may never have been tried, and volatility wasn't calculated. * marks an adsorbed species, (g) a gas and (s) a solid. Formulas show which atoms are joined, and no multiple bonds.", "caveat": "In rev-vdW-DF2's tests of this slab with Cl, CO and an adatom, a finer k-mesh than the energies' moved an energy of adsorption by up to 0.02 eV (1.4%), and more held layers by 0.11 eV (9.7%), where the percentages are of those energies' mean size.", "series": ["Thermal ALD on PtSi(011) with SiH3CH3, in which the metal's precursor changes", "Thermal ALD on PtSi(011) from Pt(CH2CHCH2)2, in which the co-reactant changes", "Thermal ALD from Pt(CH2CHCH2)2 and SiH3CH3, in which the film or its face changes"], "conditions": "Pt(CH2CHCH2)2 at 10 Pa for 2 s, then SiH3CH3 at 100 Pa for 10 s, each followed by 5 s in vacuum.", "method": {"slab": "The slab was cut from the crystal at rev-vdW-DF2's lattice (a = 5.657, b = 3.626, c = 5.967 Å), and is 8.2 Å thick, with its lowest 50% of atoms held and Si outermost. In rev-vdW-DF2 it had the lowest surface energy of 37 endings of 9 low-index faces that aren't polar, each in its smallest cell, at chemical potentials midway between those of the film's equilibria with its two neighbouring solids.", "dft": "Plane-wave PAW DFT in our DFT code. Each adsorbed fragment and each step was calculated alone on a slab about 11 to 14 Å wide. Learned potentials proposed poses and paths, and rev-vdW-DF2 gave the structures and the adsorbates' harmonic vibrations. r²SCAN+rVV10, optB88-vdW and RPBE are single points on those. optB88-vdW is close kin to rev-vdW-DF2, so their agreement shows little. RPBE has no dispersion, and can leave a molecule unbound on those structures, which acts as a false barrier to its landing, so its kinetics means little for bulky precursors.", "network": "The steps were listed by rule: the loss of each ligand, the scissions of small fragments, chosen transfers of H and of ligands, and the ways to volatile products. A step outside that list may be faster. A metal complex or silane that any of our cycles doses is taken only in the pose in which it lands, even where a step makes it on the face. Some have a form that is lower by 0.2 to about 2 eV, so such a step can be far too slow. A larger ligand breaks down only by the one or two routes that a rough search with the learned potential PET-MAD found easiest, and takes H in one order. That choice matters: for one Ru precursor, adding other cycles' carbon fragments cut the growth 7 to 600 times, and the precursor's own deposition thousands of times.", "rates": "Harmonic transition-state theory, on the adsorbates' own modes less a saddle's lowest, with those under 50 cm⁻¹ raised to that, and ideal gases with their full entropy. There's no tunnelling, and equivalent paths count once. Diffusion and a molecule's landing in its adsorbed state are assumed to have no barrier. An atom joins or leaves a solid, with no barrier, as a bare adatom. On a flat face a lone one usually lies well above the solid, so the last ligand may leave more easily at a real step or island. A metal atom can also do so with one of the face's O, as at a kink, and in a further run with one halogen. Either can give etching, which may or may not be real. Where DFT's layers of a compound film's own elements, or of Al or Zn, gather into islands, atoms also pass straight between those and the solids, which can speed etching as well as growth, though a step's values are a lone adatom's. Other atoms first have to leave theirs.", "simulation": "Our own mean-field rate equations, with 15 sites a nm² and nothing fitted to measurements, ran from the clean face for up to 100 cycles. Residues can go on building up for thousands, so even a growth that isn't marked as still changing may later fall, or stop. By-products never return, one with a metal, Si or B but no C or H leaves no faster than its vapour pressure in that functional allows (where it isn't also a reactant, and the calculated solids and 100 Pa of O2 can make it up; RPBE's is often many powers of ten above the others', and can give false etching), and the face keeps its structure. In a cycle, residues stay on top and block the face, and a solid that their chemical potentials favour is only noted. The precursor was also run by itself, on the steps that all its cycles on this face share, and once more with its metal's carbides, nitrides, oxides and phosphides free to grow and one atomic layer of the film within reach. Any carbon of its own can also become graphite, with no barrier, in a third such run, and in no other. In those three its own O, and its N except on a nitride, are crowded as its other fragments are. No other solid has a surface of its own, so the model can miss the growth of an oxide that ends a real window. The cycles ended sooner only where they repeated exactly, or were very slow to integrate. Any others are marked as still changing if their deposit varied by over 5% plus 0.005 atoms a nm² in the last 30, unless they swing. A swing's mean can depend on the time steps. The metal and each calculated compound of the film's two elements can grow, with no barrier to nucleation or to mixing, though a bare metal atom reaches a compound only through its pure solid, and one atomic layer of the earlier film can react in each cycle, or in the whole of a reactant's run by itself. Many windows rest on that depth. Pt2Si3 is left out, as it's unstable to PtSi and Si at 300 °C in all four functionals. Si or B that nothing takes up stays adsorbed, so its dose limits itself by assumption. Bare foreign adatoms that are under 1e-20 a site name no solid, unless the face also holds islands of them, or bare carbon chains.", "crowding": "A fragment's binding weakens as in DFT's layers of it, or of one with the same two or more atoms other than H, and steeply beyond the densest, which a small cell can make too sharp for a large ligand. Any other, and NH3, is raised by the layer's spreading pressure times its van der Waals footprint, and if it's volatile by at most its binding. Any attraction in DFT's layers is left out, unless single atoms gather into islands. A gas with a calculated vapour pressure counts as volatile above 1e-4 Pa, a sharp switch that can itself start or stop the growth. Only this cycle's own layers lend their curves, so another cycle on this face may crowd the same fragment differently. A molecule that may lie on top of the layer takes almost no room, so one that evaporates slowly can pile up past a layer. A metal complex's saddle is raised as its reactants are, and any other by the mean of its two sides. There are no hydrogen bonds between unlike species, so NH3 and H2O are hindered too much. In 5678 of our rev-vdW-DF2 calculations of a fragment or a saddle in a layer of another, made after this rule was chosen, the mean rise was 0.52 eV, and 0.80 eV by this rule, whose mean error was 0.50 eV (77% of the rises' mean size). 40% of those layers were of O, CO, Cl or F, and 75% on pure metals. A full layer can jam, since a step's products need their whole size in it, which can give a false lack of growth. Growth can be very sensitive to those sizes: making one residue 7% smaller cut one cycle's a hundredfold, and giving fragments that differ only in H their own sizes, in place of one, moved some onsets by over 200 K, in several functionals alike. The model also assumes that H crowds only H, that bare metal atoms crowd only each other, that a co-reactant's own O, N, halogen, Si, B, Al or Zn species crowd only each other (but for O beside a halide or oxide precursor), and that all the rest crowd each other. In DFT's layers those groups do crowd each other. The assumption stands in for a real layer's defects and for reactions on top of it, so the groups' amounts can add up to more than a real face holds. One further run has a single group. Where a layer was calculated in two cells, and its lone fragment binds more strongly in the wider one than in the narrower, that gain is left out, as is any smaller repulsion."}, "checks_against_measurements": ["This model missed our pass mark against published processes (70% of each outcome right, and temperatures within 50 K, better than guessing their median and 75% in order). So did an earlier version, whose cases guided its changes. It ran at its own doses, on flat faces, and is fitted to no case, but wasn't built blind to any. Growth counted, self-limited or not, at any temperature that the paper tried, unless one foreign solid stayed favoured. The figures are rev-vdW-DF2's. Its new cases are too few for a pass. Of 6 processes that grew the metal, it grew it in 3, but all of those are just old cases with one more dose. In 6 that grew an oxide or a nitride, it grew no metal, but nothing else either. For 7 precursors, its temperatures of decomposition were a mean 219 K from the published ones (42% of the absolute temperature; +162 K with its sign), or 120 K (23%; +40 K) if their carbon can become graphite, against 85 K for guessing their median. Many of the published ones are only upper bounds, and one is disputed. On the old cases, which are no test of the changes, it grew the metal in 19 of the 24 that did (RPBE in 4, and rev-vdW-DF2 in 2 if every adsorbate crowds every other), and wrongly in 3 of the 11 that didn't. It was off by 78 K (16%; +58 K) in 18 lowest reported temperatures of growth, against 47 K for guessing, and by 267 K (50%; +255 K) in 8 of decomposition, or 126 K (24%; +37 K) with graphite, against 86 K. Temperatures outside 50 to 650 °C count as those ends, and without graphite 9 of the 15 precursors didn't decompose below 650 °C. Most of the processes that grew the metal burn the ligands of Ru, Rh or Ir, and none confirms the model's growth from a chloride, or of a silicide or an aluminide.", "Against the tabulated enthalpies of 26 whole reactions of 12 precursors (halides, carbonyls and RuO₄), for each molecule of precursor, the mean absolute error was 1.57 eV (47% of the mean size) in rev-vdW-DF2, 1.59 (47%) in r²SCAN+rVV10, 1.94 (57%) in optB88-vdW and 1.76 (52%) in RPBE. Every one was too far uphill in every method, so the methods' spread doesn't show this error. VASP repeated three of them in all but RPBE, and was a further 0.05 to 0.36 eV uphill (2% to 13% of the error). In rev-vdW-DF2, 93 differences between them of over 0.3 eV (5.1 on average) were 15% off, and 95% had the right sign. So rev-vdW-DF2 missed our pass mark (0.5 eV and 15%). For 3 that burn two precursors' ligands, the mean absolute error was 5.53 eV (8.9% of the mean size) in rev-vdW-DF2, 4.46 (7.1%) in r²SCAN+rVV10, 5.67 (9.1%) in optB88-vdW and 4.88 (7.8%) in RPBE. So rev-vdW-DF2 missed our pass mark (the same).", "Against 15 barriers of small molecules on Ru, Rh, Ir and NiAl, derived from measurements (three are those of functionals that match molecular beams, one of them RPBE), the mean absolute error was 0.41 eV (46% of the mean size) in rev-vdW-DF2, 0.50 (55%) in r²SCAN+rVV10, 0.35 (39%) in optB88-vdW and 0.16 (18%) in RPBE. On average rev-vdW-DF2 put the 7 from the gas 0.56 eV (77%) too low, the 5 splittings on the surface 0.29 eV (31%) too low and the 3 recombinations 0.28 eV (22%) too high. In rev-vdW-DF2, 29 differences between them of over 0.2 eV (0.87 on average) were 58% off, and 86% had the right sign. So rev-vdW-DF2 missed our pass mark (0.2 eV and 25%, with differences under 50% off and 85% right in sign). RPBE met it. Trends between faces are barely tested. No measured case had a halogen, a precursor or a large ligand, or was on Mo or a silicide.", "Against 9 binding energies of H, O and small molecules on Ru, Rh and Ir, derived from measurements, the mean absolute error was 0.33 eV (29% of the mean size) in rev-vdW-DF2, 0.49 (43%) in r²SCAN+rVV10, 0.33 (29%) in optB88-vdW and 0.29 (25%) in RPBE. In rev-vdW-DF2, all of them were too strong. RPBE's error is mostly that of NH₃ and two alkanes, which it binds too weakly or not at all. In rev-vdW-DF2, 7 differences between them of over 0.2 eV (0.61 on average) were 25% off, and 100% had the right sign. So rev-vdW-DF2 missed our pass mark (0.2 eV and 25%, with differences under 50% off and 85% right in sign). Trends between faces are barely tested. No measured case had a halogen, a precursor or a large ligand, or was on Mo or a compound."], "this_network": {"fragments": 41, "steps": {"with a saddle": 59, "with no saddle on their lowest proposed path": 1, "with an estimated top": 1}, "layers": 11}, "how_steps_are_given": "Each functional's list is the reaction energy and the barrier (electronic, in eV), and log10 of the rate constant per second at 200, 300 and 400 °C. All are for the bare face, and count from reactants that lie apart, so crowding changes them. A rate is the constant times each reactant's coverage, and a landing's is for one site at its dose's pressure. The bonds and the prefactor are rev-vdW-DF2's, and the prefactor goes with the electronic barrier at 300 °C. The lists of fastest steps rank only scissions, chosen transfers and desorption, and not additions or most other reverse steps, which may be faster.", "cycle": {"simulation": "rev-vdW-DF2's at 425 °C", "outcome": "self-limited growth, with solid C favoured", "its last cycle's balance for each Pt atom, to two figures, without traces but with side reactions, which an endless supply of gas can make huge": "Pt(CH2CHCH2)2(g) + SiH3CH3(g) → PtSi(s) + 0.8 CH3CHCH2(g) + 0.7 C2H4(g) + 1.2 C2H2(g) + 1.8 H2(g) + 0.76 CH3(g)", "route": "One closed route along that cycle's net flows, for one unit of PtSi. Others run beside it, so its net reaction needn't be the balance.", "net": {"reaction": "Pt(CH2CHCH2)2(g) + SiH3CH3(g) → PtSi(s) + CH3CHCH2(g) + C2H4(g) + C2H2(g) + 2 H2(g)", "electronic energy, and free energy at 200, 300 and 400 °C with each gas at 1 bar, in eV": {"rev-vdW-DF2": [0.35, -1.9, -2.31, -2.73], "r²SCAN+rVV10": [0.52, -1.73, -2.15, -2.56], "optB88-vdW": [0.38, -1.87, -2.28, -2.7], "RPBE": [0.6, -1.64, -2.06, -2.47]}, "agreement": "The functionals agree on the sign at 300 °C, where they differ by up to 0.25 eV, or 11% of its mean size.", "by_other_methods": {"about": "Enthalpy at 298 K, partly from measurement. The gases and the solid's free atoms are in each method, in Gaussians, with rev-vdW-DF2's vibrations. The atoms condense by their elements' measured enthalpies of sublimation (CRC Handbook, 2000), and a compound forms from its elements in rev-vdW-DF2. It has no spin–orbit coupling, whose lowering of a heavy atom would put deposition further downhill. No rate or simulation uses it. Against the tabulated enthalpies of 12 reductions of gaseous halides and oxides by H₂, the mean absolute error was 0.46 eV (20% of the mean size) in ωB97M-V, 0.55 (23%) in ωB97M(2) and 0.35 (15%) in CCSD(T). So ωB97M-V missed our pass mark (0.5 eV and 15%). On the 26 reactions by which the slabs' methods were checked, the mean absolute error was 0.72 eV (21% of the mean size) in ωB97M-V, 0.85 (25%) in ωB97M(2) and 0.32 (9.4%) in CCSD(T). On the 3 that burn ligands, the mean absolute error was 1.68 eV (2.7% of the mean size) in ωB97M-V, 1.68 (2.7%) in ωB97M(2) and 0.32 (2.1%) in CCSD(T) (on the 1 that gave a value). No scored case had Rh or Ir.", "enthalpy_at_25_°C_eV": {"CCSD(T)": -0.23, "ωB97M-V": -0.3, "ωB97M(2)": 0.11}}}, "doses": [{"dose": "Pt(CH2CHCH2)2", "sum": "Pt(CH2CHCH2)2(g) + Si* → PtSi(s) + CH3CHCH2(g) + CH2CHCH*", "steps": [{"step": "Pt(CH2CHCH2)2(g) → Pt(CH2CHCH2)2*", "rev-vdW-DF2": [-3.88, 0.0, 3.7, 3.6, 3.6], "r²SCAN+rVV10": [-4.45, 0.0, 3.7, 3.6, 3.6], "optB88-vdW": [-3.94, 0.0, 3.7, 3.6, 3.6], "RPBE": [-2.41, 0.0, 3.7, 3.6, 3.6]}, {"step": "Pt(CH2CHCH2)2* → Pt(CH2CHCH2)* + CH2CHCH2*", "rev-vdW-DF2": [-0.12, 0.56, 7.4, 8.4, 9.1], "r²SCAN+rVV10": [-0.24, 0.57, 7.3, 8.3, 9.0], "optB88-vdW": [0.02, 0.51, 7.9, 8.8, 9.5], "RPBE": [0.0, 0.4, 9.1, 9.9, 10.4], "bonds_at_the_saddle": "Pt–C 3.05 Å", "log10_prefactor": 13.3}, {"step": "Pt(CH2CHCH2)* → Pt* + CH2CHCH2*", "rev-vdW-DF2": [0.33, 0.5, 7.4, 8.3, 8.9], "r²SCAN+rVV10": [0.31, 0.51, 7.2, 8.1, 8.7], "optB88-vdW": [0.36, 0.52, 7.2, 8.1, 8.7], "RPBE": [0.4, 0.54, 6.9, 7.9, 8.5], "bonds_at_the_saddle": "Pt–C 2.71 Å", "log10_prefactor": 12.6}, {"step": "CH2CHCH2* → CH2CHCH* + H*", "rev-vdW-DF2": [-0.36, 1.1, 3.0, 4.8, 6.1], "r²SCAN+rVV10": [-0.49, 1.17, 2.3, 4.2, 5.6], "optB88-vdW": [-0.44, 1.1, 3.1, 4.9, 6.1], "RPBE": [-0.53, 1.05, 3.6, 5.3, 6.5], "bonds_at_the_saddle": "C–H 1.41 Å", "log10_prefactor": 14.5}, {"step": "CH2CHCH2* + H* → CH3CHCH2*", "note": "Its lowest proposed path had no saddle. Any further barrier is the height of a pose on that path over the lowest one.", "rev-vdW-DF2": [0.04, 1.15, 1.0, 3.2, 4.7], "r²SCAN+rVV10": [0.19, 1.4, -1.7, 1.0, 2.8], "optB88-vdW": [-0.03, 1.09, 1.6, 3.6, 5.1], "RPBE": [-0.14, 0.97, 2.9, 4.8, 6.1], "log10_prefactor": 13.2}, {"step": "CH3CHCH2* → CH3CHCH2(g)", "rev-vdW-DF2": [1.72, 1.72, 0.3, 3.3, 5.4], "r²SCAN+rVV10": [2.05, 2.05, -3.2, 0.4, 3.0], "optB88-vdW": [1.71, 1.71, 0.4, 3.5, 5.6], "RPBE": [1.1, 1.1, 7.0, 8.9, 10.2], "log10_prefactor": 18.5}, {"step": "Pt* → Pt(s)", "reaction_energy_eV": {"rev-vdW-DF2": -0.51, "r²SCAN+rVV10": -0.51, "optB88-vdW": -0.49, "RPBE": -0.42}}, {"step": "Pt(s) + Si* → PtSi(s)", "reaction_energy_eV": {"rev-vdW-DF2": -1.54, "r²SCAN+rVV10": -1.6, "optB88-vdW": -1.52, "RPBE": -1.53}}]}, {"dose": "SiH3CH3", "sum": "SiH3CH3(g) + CH2CHCH* → C2H4(g) + C2H2(g) + 2 H2(g) + Si*", "steps": [{"step": "SiH3CH3(g) → SiH3CH3*", "rev-vdW-DF2": [-0.3, 0.0, 5.1, 5.0, 5.0], "r²SCAN+rVV10": [-0.33, 0.0, 5.1, 5.0, 5.0], "optB88-vdW": [-0.38, 0.0, 5.1, 5.0, 5.0], "RPBE": [0.17, 0.17, 1.1, 1.6, 2.0]}, {"step": "CH2CHCH* → CH2CHC* + H*", "rev-vdW-DF2": [1.07, 2.17, -9.1, -5.2, -2.5], "r²SCAN+rVV10": [1.02, 2.29, -10.3, -6.2, -3.4], "optB88-vdW": [1.13, 2.27, -10.1, -6.1, -3.3], "RPBE": [1.17, 2.38, -11.2, -7.0, -4.0], "bonds_at_the_saddle": "C–H 1.79 Å", "log10_prefactor": 13.9}, {"step": "CH2CHC* → CHC* + CH2*", "rev-vdW-DF2": [0.76, 1.56, -1.4, 1.4, 3.4], "r²SCAN+rVV10": [0.75, 1.6, -1.9, 1.0, 3.0], "optB88-vdW": [0.65, 1.42, 0.0, 2.6, 4.4], "RPBE": [0.62, 1.44, -0.2, 2.4, 4.2], "bonds_at_the_saddle": "C–C 2.35 Å", "log10_prefactor": 15.1}, {"step": "SiH3CH3* → SiH2CH3* + H*", "rev-vdW-DF2": [-1.36, 0.35, 8.5, 9.1, 9.5], "r²SCAN+rVV10": [-1.66, 0.23, 9.8, 10.1, 10.4], "optB88-vdW": [-1.3, 0.45, 7.5, 8.2, 8.8], "RPBE": [-1.32, 0.42, 7.7, 8.4, 9.0], "bonds_at_the_saddle": "Si–H 1.71 Å", "log10_prefactor": 12.2}, {"step": "SiH2CH3* → SiHCH3* + H*", "rev-vdW-DF2": [-0.24, 0.65, 5.6, 6.7, 7.5], "r²SCAN+rVV10": [-0.37, 0.69, 5.1, 6.3, 7.2], "optB88-vdW": [-0.16, 0.72, 4.8, 6.1, 7.0], "RPBE": [-0.13, 0.89, 3.0, 4.6, 5.7], "bonds_at_the_saddle": "Si–H 2.32 Å", "log10_prefactor": 12.4}, {"step": "SiHCH3* → SiCH3* + H*", "rev-vdW-DF2": [-0.48, 0.39, 9.0, 9.7, 10.1], "r²SCAN+rVV10": [-0.51, 0.46, 8.3, 9.1, 9.7], "optB88-vdW": [-0.45, 0.44, 8.5, 9.3, 9.8], "RPBE": [-0.47, 0.49, 7.9, 8.8, 9.4], "bonds_at_the_saddle": "Si–H 2.35 Å", "log10_prefactor": 13.1}, {"step": "SiCH3* → CH3* + Si*", "rev-vdW-DF2": [-0.32, 1.45, -1.9, 0.7, 2.6], "r²SCAN+rVV10": [-0.52, 1.53, -2.7, 0.0, 2.0], "optB88-vdW": [-0.29, 1.46, -2.1, 0.6, 2.5], "RPBE": [-0.4, 1.46, -2.0, 0.6, 2.5], "bonds_at_the_saddle": "C–Si 2.05 Å", "log10_prefactor": 13.4}, {"step": "CH3* → CH2* + H*", "rev-vdW-DF2": [0.87, -6.5, -3.2, -0.9], "r²SCAN+rVV10": [0.83, 2.0, -7.8, -4.3, -1.8], "optB88-vdW": [0.9, 1.95, -7.2, -3.8, -1.4], "RPBE": [1.0, 2.07, -8.6, -4.9, -2.3], "bonds_at_the_saddle": "C–H 1.79 Å", "log10_prefactor": 13.3}, {"step": "CHC* + H* → C2H2*", "rev-vdW-DF2": [-0.66, 1.56, -2.9, -0.1, 1.8], "r²SCAN+rVV10": [-0.61, 1.77, -5.2, -2.0, 0.2], "optB88-vdW": [-0.59, 1.62, -3.5, -0.7, 1.3], "RPBE": [-0.55, 1.6, -3.3, -0.5, 1.5], "bonds_at_the_saddle": "C–H 1.37 Å", "log10_prefactor": 13.5}, {"step": "C2H2* → C2H2(g)", "rev-vdW-DF2": [2.28, 2.28, -6.7, -2.6, 0.3], "r²SCAN+rVV10": [2.59, 2.59, -10.0, -5.3, -2.1], "optB88-vdW": [2.25, 2.25, -6.4, -2.3, 0.5], "RPBE": [1.87, 1.87, -2.3, 1.0, 3.3], "log10_prefactor": 17.5}, {"step": "2 CH2* → C2H4*", "rev-vdW-DF2": [-1.33, 0.98, 4.3, 6.1, 7.3], "r²SCAN+rVV10": [-1.36, 1.03, 3.7, 5.6, 6.9], "optB88-vdW": [-1.36, 0.9, 5.1, 6.7, 7.9], "RPBE": [-1.52, 0.82, 5.9, 7.4, 8.4], "bonds_at_the_saddle": "C–C 2.93 Å", "log10_prefactor": 14.6}, {"step": "C2H4* → C2H4(g)", "rev-vdW-DF2": [1.8, 1.8, -1.3, 1.9, 4.1], "r²SCAN+rVV10": [2.14, 2.14, -4.9, -1.1, 1.6], "optB88-vdW": [1.76, 1.76, -0.9, 2.2, 4.4], "RPBE": [1.32, 1.32, 3.8, 6.1, 7.7], "log10_prefactor": 17.7}, {"step": "2 H* → H2*", "times": "2", "rev-vdW-DF2": [1.23, 1.66, -3.5, -0.6, 1.4], "r²SCAN+rVV10": [1.59, 1.9, -6.1, -2.7, -0.3], "optB88-vdW": [1.2, 1.7, -4.0, -1.0, 1.1], "RPBE": [1.2, 1.7, -3.9, -0.9, 1.2], "bonds_at_the_saddle": "H–H 0.98 Å", "log10_prefactor": 14.0}, {"step": "H2* → H2(g)", "times": "2", "rev-vdW-DF2": [0.05, 0.05, 11.8, 11.7, 11.6], "r²SCAN+rVV10": [0.05, 0.05, 11.8, 11.8, 11.7], "optB88-vdW": [0.07, 0.07, 11.6, 11.5, 11.5], "RPBE": [-0.01, 0.0, 12.4, 12.3, 12.1], "log10_prefactor": 12.2}]}]}, "competing_reactions": {"fastest_steps_of_each_reactant_and_ligand": {"Pt(CH2CHCH2)2*": [{"step": "Pt(CH2CHCH2)2* → Pt(CH2CHCH2)* + CH2CHCH2*", "values": "as above"}, {"step": "Pt(CH2CHCH2)2* → Pt(CH2CHCH2)(CH2CHCH)* + H*", "rev-vdW-DF2": [-0.28, 0.97, 3.6, 5.2, 6.3], "r²SCAN+rVV10": [-0.48, 1.0, 3.3, 4.9, 6.0], "optB88-vdW": [-0.22, 1.03, 3.0, 4.6, 5.8], "RPBE": [-0.2, 0.95, 3.9, 5.4, 6.4], "bonds_at_the_saddle": "C–H 1.72 Å", "log10_prefactor": 13.7}, {"step": "Pt(CH2CHCH2)2* + H* → Pt(CH2CHCH2)* + CH3CHCH2*", "note": "Its top is the highest of several saddles.", "rev-vdW-DF2": [-0.08, -6.2, -2.9, -0.6], "r²SCAN+rVV10": [-0.05, 2.05, -8.1, -4.5, -1.9], "optB88-vdW": [-0.01, 1.9, -6.5, -3.1, -0.8], "RPBE": [-0.14, 1.94, -6.9, -3.5, -1.0], "bonds_at_the_saddle": "Pt–C 2.31 Å, C–H 1.50 Å", "log10_prefactor": 13.6}, {"step": "Pt(CH2CHCH2)2* → Pt(CH2CHCH2)2(g)", "rev-vdW-DF2": [3.88, 3.88, -22.7, -15.7, -10.8], "r²SCAN+rVV10": [4.45, 4.45, -28.8, -20.7, -15.0], "optB88-vdW": [3.94, 3.94, -23.3, -16.2, -11.2], "RPBE": [2.41, 2.41, -7.1, -2.8, 0.2], "log10_prefactor": 18.4}], "SiH3CH3*": [{"step": "SiH3CH3* → SiH3CH3(g)", "rev-vdW-DF2": [0.3, 0.3, 12.0, 12.4, 12.6], "r²SCAN+rVV10": [0.33, 0.33, 11.7, 12.2, 12.4], "optB88-vdW": [0.38, 0.38, 11.1, 11.7, 12.0], "RPBE": [-0.17, 0.0, 13.0, 13.1, 13.1], "log10_prefactor": 15.0}, {"step": "SiH3CH3* → SiH2CH3* + H*", "values": "as above"}, {"step": "SiH3CH3* → SiH3* + CH3*", "rev-vdW-DF2": [-1.41, 1.23, -1.2, 0.9, 2.5], "r²SCAN+rVV10": [-1.71, 1.16, -0.5, 1.6, 3.0], "optB88-vdW": [-1.35, 1.33, -2.3, 0.1, 1.7], "RPBE": [-1.36, 1.54, -4.6, -1.8, 0.1], "bonds_at_the_saddle": "C–Si 2.43 Å", "log10_prefactor": 11.7}], "CH2CHCH2*": [{"step": "CH2CHCH2* → CH2CHCH* + H*", "values": "as above"}, {"step": "CH2CHCH2* → CH2CH* + CH2*", "rev-vdW-DF2": [0.85, 2.09, -7.3, -3.5, -0.8], "r²SCAN+rVV10": [0.88, 2.06, -6.9, -3.2, -0.5], "optB88-vdW": [0.74, 1.95, -5.8, -2.3, 0.2], "RPBE": [0.71, 1.87, -4.9, -1.5, 0.9], "bonds_at_the_saddle": "C–C 2.19 Å", "log10_prefactor": 14.9}]}, "the_precursor_alone": {"about": "One dose and purge of the precursor on the clean face at 400 °C, in rev-vdW-DF2's simulation.", "gases_given_off_less_taken_up_per_nm2": {"Pt(CH2CHCH2)2(g)": -4.4, "CH3CHCH2(g)": 2.2, "H2(g)": 1.5, "C2H2(g)": 0.0093, "C2H4(g)": 0.0067}, "left_on_each_nm2": {"CH2CHCH*": 5.1, "SiCH2CHCH2*": 1.6, "Pt*": 0.095}, "one_of_its_routes": "PtSi(s) + Pt(CH2CHCH2)2(g) → Pt2Si(s) + CH3CHCH2(g) + CH2CHCH*", "steps": [{"step": "Pt(CH2CHCH2)2(g) → Pt(CH2CHCH2)2*", "values": "as above"}, {"step": "Pt(CH2CHCH2)2* → Pt(CH2CHCH2)* + CH2CHCH2*", "values": "as above"}, {"step": "Pt(CH2CHCH2)* → Pt* + CH2CHCH2*", "values": "as above"}, {"step": "CH2CHCH2* → CH2CHCH* + H*", "values": "as above"}, {"step": "CH2CHCH2* + H* → CH3CHCH2*", "values": "as above"}, {"step": "CH3CHCH2* → CH3CHCH2(g)", "values": "as above"}, {"step": "Pt* → Pt(s)", "values": "as above"}, {"step": "2 PtSi(s) → Pt2Si(s) + Si*", "reaction_energy_eV": {"rev-vdW-DF2": 0.81, "r²SCAN+rVV10": 0.72, "optB88-vdW": 0.77, "RPBE": 0.7}}, {"step": "Pt(s) + Si* → PtSi(s)", "values": "as above"}]}, "by_thermodynamics": {"about": "Each reactant's most favourable overall reaction by itself or with the film, whatever its rate, among the calculated solids and this network's gases, by rev-vdW-DF2's free energy at 300 °C.", "Pt(CH2CHCH2)2": {"reaction": "PtSi(s) + Pt(CH2CHCH2)2(g) → Pt2Si(s) + 7/2 C(s) + 5/2 CH4(g)", "electronic energy, and free energy at 200, 300 and 400 °C with each gas at 1 bar, in eV": {"rev-vdW-DF2": [-4.88, -5.68, -5.83, -5.97], "r²SCAN+rVV10": [-5.2, -5.99, -6.15, -6.29], "optB88-vdW": [-4.94, -5.74, -5.89, -6.04], "RPBE": [-4.13, -4.93, -5.08, -5.23]}, "agreement": "The functionals agree on the sign at 300 °C, where they differ by up to 1.07 eV, or 19% of its mean size."}, "SiH3CH3": {"reaction": "SiH3CH3(g) → SiC(s) + 3 H2(g)", "electronic energy, and free energy at 200, 300 and 400 °C with each gas at 1 bar, in eV": {"rev-vdW-DF2": [-0.01, -1.2, -1.38, -1.57], "r²SCAN+rVV10": [0.08, -1.11, -1.29, -1.48], "optB88-vdW": [0.03, -1.17, -1.35, -1.53], "RPBE": [0.6, -0.59, -0.77, -0.96]}, "agreement": "The functionals agree on the sign at 300 °C, where they differ by up to 0.61 eV, or 51% of its mean size."}}, "decomposition_in_the_gas": {"method": "Single points in Gaussian bases in our DFT code, on PBE0-D3(BJ) structures, for the single steps that a search with the learned potential OrbMol-v2 found likeliest. Saddles have transition-state theory's rates, and bonds that break without one a ceiling, from rejoining at every collision. The rates are for 10 Pa of the vapour in 100 Pa of N2, and are forward ones alone, so less is lost where the products rejoin. Surfaces, chains and routes of several steps aren't counted, and can be far faster. Against 5 measured rates of silanes' and aluminium alkyls' eliminations at high pressure, the rates were off by a mean factor of 18.1 in ωB97M-V, 19.8 in PBE0-D3(BJ) and 86.0 in r²SCAN-D4. As free-energy barriers, in ωB97M-V, 8 differences between them of over 0.2 eV (0.68 on average) were 29% off, and 100% had the right sign. So ωB97M-V missed our pass mark (tenfold, with differences under 50% off and 85% right in sign). No transition metal's rate was checked, nor the slowing at low pressure. These rates aren't in the simulation.", "Pt(CH2CHCH2)2": {"fastest_at_400_°C": "Pt(CH2CHCH2)2 → PtH(CH2CHCH2) + CH2CCH2", "log10 of a ceiling on the calculated channels' forward rate per second at 200, 300 and 400 °C": {"ωB97M-V": [-9.5, -4.4, -0.8], "PBE0-D3(BJ)": [-10.9, -5.5, -1.8], "r²SCAN-D4": [-9.6, -4.4, -0.8], "ωB97M(2)": [-11.7, -6.2, -2.3], "CCSD(T)": [-9.8, -4.7, -1.0]}}, "SiH3CH3": {"fastest_at_400_°C": "SiH3CH3 → SiHCH3 + H2", "doubts": ["This molecule is one of the check's. At 915 °C and high pressure, ωB97M-V's rate for single molecules is 1.8 times too slow."], "log10 of the calculated channels' forward rate per second at 200, 300 and 400 °C": {"ωB97M-V": [-14.1, -9.2, -5.7], "PBE0-D3(BJ)": [-12.9, -8.2, -4.9], "r²SCAN-D4": [-12.6, -7.9, -4.7], "ωB97M(2)": [-15.1, -10.0, -6.4], "CCSD(T)": [-14.6, -9.5, -6.0]}}}}, "simulated_growth": {"about": "Simulated every 25 °C. Growth is the metal's atoms a nm² in the last cycle, and counts from 0.15. It's unlimited, as in chemical vapour deposition, if it's over 30 or if a dose of the precursor by itself still deposits over a quarter as much after 200 to 1,900 s of it, on the shared steps, which lack any traps or routes that this cycle's add. That deposit may then still be changing, by tenfold or more. What one reactant deposits otherwise is named at about that share, and etching is a net loss of the metal. Such rates assume an endless supply of gas. Self-limited growth needn't be saturated, since the cycle may clear the residues that stop a reactant by itself. A window is where growth is self-limited, the metal's share of the deposit is within 9 at.% of the film's, the precursor doesn't go on depositing with its residues, and no foreign solid is named. One is named only if it's favoured at the end of every dose (in unlimited growth, of the precursor's), among the elements and the incomplete set of compounds, nearly all binary, that were calculated. The face also has to hold over one atom a nm² of each of its foreign elements, even if only in whole ligands, so a solid may be favoured within a window too. Of several, the one that gains most for each of its atoms is named, though another may be more stable. Where the cycles swing, and no solid passes that test in all of them, one that passes it in over half of them is named. All four functionals put every checked deposition from a halide, a carbonyl or RuO4 too far uphill, by about half of its enthalpy's mean size, so a lack of growth, or etching, may be false even where they agree.", "doubt": "Any metal from the precursor by itself grows at this compound face's rates, though it would soon cover the face, so such growth may be false. The precursor's carbon has no sink in the model's main runs, so any that stays shuts the face, and limits the growth by assumption. A lack of deposition by the precursor alone, or a window's upper end, is therefore no sign that it's stable. In the other limit, if its carbon can also become graphite with no barrier, which may be too easy, the precursor alone first goes on depositing at 450 °C in rev-vdW-DF2. Only bare C atoms and chains become graphite, so any other fragments can jam the face, and delay that by over 100 K. Near or below the simulated amounts of Si*, DFT's layers rebuild the face or react, so their saturation is unsure, and a real face may go on reacting.", "rev-vdW-DF2": {"outcomes": {"50 to 200 °C": "no growth of PtSi", "225 to 400 °C": "no growth of PtSi, with solid C favoured", "425 °C": "self-limited growth, with solid C favoured", "450 to 650 °C": "unlimited growth, with solid C favoured"}, "°C": [100, 150, 200, 250, 300, 350, 400], "Pt in a cycle": [0, 0, 0.0052, 0, 0.012, 0.039, 0.072], "Si in a cycle": [0, 0, 0, 0, 0.012, 0.039, 0.072], "Pt from the precursor alone, with no sink for its carbon": [0, 0, 0, 0, 0, 0, 0.0081], "Pt from the precursor alone, if its residues can form solids, and its carbon graphite, with no barrier": [0, 0, 0, 0, 0, 0, 0.012], "still_changing_in_the_last_cycle": "300 and 350 to 375 °C", "earlier_cycles_that_did_grow_where_the_last_doesn't,_if_ten_or_more": {"325 °C": 10}, "C left in broken ligands by its first dose": [19, 20, 21, 22, 20, 20, 20], "at_400_°C_where_the_cycles_give_no_growth": {"left_on_each_nm2": {"Si*": 16, "CH2CHCH*": 5.0}, "most_limiting_step": "CH2CHCH2* + H* → CH3CHCH2*, in the dose and purge of Pt(CH2CHCH2)2. Its barrier on the bare face is 1.15 eV. Made ten times faster both ways, it raises the growth a few cycles later from 0.072 to 0.72, the most of 19 tried that pile up no residue. Over the last 20 of 200 more cycles the mean growth is 0.97 with that haste, and 0.072 without."}}, "r²SCAN+rVV10": {"outcomes": {"50 to 250 °C": "no growth of PtSi", "275 to 425 °C": "no growth of PtSi, with solid C favoured", "450 °C": "self-limited growth, with solid C favoured", "475 to 650 °C": "unlimited growth, with solid C favoured"}, "°C": [100, 150, 200, 250, 300, 350, 400], "Pt in a cycle": [0, 0, 0, 0, 0, 0.0056, 0.011], "Si in a cycle": [0, 0, 0, 0, 0.015, 0.0056, 0.011], "Pt from the precursor alone, with no sink for its carbon": [0, 0, 0, 0, 0, 0, 0], "Pt from the precursor alone, if its residues can form solids, and its carbon graphite, with no barrier": [0, 0, 0, 0, 0, 0, 0], "still_changing_in_the_last_cycle": "325 °C", "earlier_cycles_that_did_grow_where_the_last_doesn't,_if_ten_or_more": {"150 °C": 16}, "C left in broken ligands by its first dose": [20, 22, 22, 23, 22, 21, 21], "at_400_°C_where_the_cycles_give_no_growth": {"left_on_each_nm2": {"Si*": 14, "CH2CHCH*": 5.1, "SiCH2CHCH2*": 0.32, "H*": 0.19}, "most_limiting_step": "CH2CHCH2* + H* → CH3CHCH2*, in the dose and purge of SiH3CH3. Its barrier on the bare face is 1.40 eV. Made ten times faster both ways, it raises the growth a few cycles later from 0.011 to 0.096, the most of 20 tried that pile up no residue. Over the last 20 of 200 more cycles the mean growth is 0.032 with that haste, and 0.0084 without."}}, "optB88-vdW": {"outcomes": {"50 to 200 °C": "no growth of PtSi", "225 to 425 °C": "no growth of PtSi, with solid C favoured", "450 °C": "self-limited growth, with solid C favoured", "475 to 650 °C": "unlimited growth, with solid C favoured"}, "°C": [100, 150, 200, 250, 300, 350, 400], "Pt in a cycle": [0, 0, 0, 0, 0.0076, 0.044, 0.021], "Si in a cycle": [0, 0, 0, 0, 0.0081, 0.044, 0.021], "Pt from the precursor alone, with no sink for its carbon": [0, 0, 0, 0, 0, 0, 0], "Pt from the precursor alone, if its residues can form solids, and its carbon graphite, with no barrier": [0, 0, 0, 0, 0, 0, 0], "still_changing_in_the_last_cycle": "50 to 75, 300 and 375 to 400 °C", "C left in broken ligands by its first dose": [21, 22, 23, 22, 20, 20, 20], "at_400_°C_where_the_cycles_give_no_growth": {"left_on_each_nm2": {"Si*": 16, "CH2CHCH*": 5.1}, "most_limiting_step": "CH2CHCH2* + H* → CH3CHCH2*, in the dose and purge of SiH3CH3. Its barrier on the bare face is 1.09 eV. Made ten times faster both ways, it raises the growth a few cycles later from 0.021 to 0.19, the most of 18 tried that pile up no residue. Over the last 20 of 200 more cycles the mean growth is 1 with that haste, and 0.021 without."}}, "RPBE": {"outcomes": {"50 to 225 °C": "no growth of PtSi", "250 to 450 °C": "no growth of PtSi, with solid C favoured", "475 to 650 °C": "unlimited growth, with solid C favoured"}, "°C": [100, 150, 200, 250, 300, 350, 400], "Pt in a cycle": [0, 0, 0, 0.013, 0.034, 0.06, 0.039], "Si in a cycle": [0, 0, 0, 0, 0.042, 0.06, 0.039], "Pt from the precursor alone, with no sink for its carbon": [0, 0, 0, 0, 0, 0, 0], "Pt from the precursor alone, if its residues can form solids, and its carbon graphite, with no barrier": [0, 0, 0, 0, 0, 0, 0], "still_changing_in_the_last_cycle": "325 to 400 and 500 °C", "earlier_cycles_that_did_grow_where_the_last_doesn't,_if_ten_or_more": {"350 °C": 22, "375 °C": 24, "400 °C": 21}, "C left in broken ligands by its first dose": [22, 23, 21, 19, 15, 15, 15], "at_400_°C_where_the_cycles_give_no_growth": {"left_on_each_nm2": {"Si*": 7.6, "CH2CHCH*": 5.1, "SiCH2CHCH2*": 0.85}, "most_limiting_step": "CH2CHCH2* + H* → CH3CHCH2*, in the dose and purge of SiH3CH3. Its barrier on the bare face is 0.97 eV. Made ten times faster both ways, it raises the growth a few cycles later from 0.036 to 0.2, the most of 17 tried that pile up no residue. Over the last 20 of 200 more cycles the mean growth is 1 with that haste, and 0.019 without."}}, "rev-vdW-DF2, if every adsorbate crowds every other": {"50 to 300 °C": "no growth of PtSi", "325 to 500 °C": "no growth of PtSi, with solid C favoured", "525 °C": "self-limited growth, off the film's composition, with solid C favoured", "550 °C": "self-limited growth", "575 to 650 °C": "unlimited growth, with solid C favoured"}}, "one_simulated_cycle": {"about": "Cycle 9 of rev-vdW-DF2's simulation at 425 °C, on each nm². Only the largest amounts are given.", "doses": [{"dose": "Pt(CH2CHCH2)2", "gases_given_off_less_taken_up": {"Pt(CH2CHCH2)2(g)": -0.4, "CH3CHCH2(g)": 0.21, "C2H2(g)": 0.13, "H2(g)": 0.11, "C2H4(g)": 0.027, "CH3(g)": 0.0056}, "left_after_its_purge": {"Si*": 15, "CH2CHCH*": 5.1, "SiCH2CHCH2*": 0.087}, "change_in_solids": {"PtSi(s)": 0.37}}, {"dose": "SiH3CH3", "gases_given_off_less_taken_up": {"H2(g)": 0.62, "SiH3CH3(g)": -0.4, "C2H2(g)": 0.35, "CH3(g)": 0.3, "C2H4(g)": 0.25, "CH3CHCH2(g)": 0.1}, "left_after_its_purge": {"Si*": 16, "CH2CHCH*": 4.6, "CHC*": 0.079}, "change_in_solids": {"PtSi(s)": 0.025}}]}, "simulated_window_up_to_400_°C": {"rev-vdW-DF2": "none", "r²SCAN+rVV10": "none", "optB88-vdW": "none", "RPBE": "none", "agreement": "No functional has one.", "rev-vdW-DF2, if every adsorbate crowds every other": "none"}}